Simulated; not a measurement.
{"formula": "Rb3Na2InF9", "space_group": "P-3m1", "property": "band gap", "method": {"name": "HSE06, without phonons or spin–orbit coupling", "program": "The DFT code, with its own PAW data", "known_error": "We have no test on such magnets, and in our tests on 44 magnetic insulators of 3d metals HSE06 missed the measured gap by 0.7 eV on average."}, "notes": ["HSE06 with spin–orbit coupling isn't set up here for magnets.", "Spin–orbit coupling, which is left out, may change this gap.", "The remaining notes are on the crystal's structure and ground state.", "r²SCAN can give a metal moments that are too large, or that the real one lacks, and can choose the wrong order."], "caution": "The crystal's structure or ground state is in some doubt; see the notes after the results.", "structure": {"cell": {"a": 6.065, "c": 7.731}, "sites": [["Rb", "1a", 0, 0, 0], ["Rb", "2d", "1/3", "2/3", 0.325], ["Na", "2d", "1/3", "2/3", 0.8164], ["In", "1b", 0, 0, 0.5], ["F", "3e", 0.5, 0, 0], ["F", "6i", 0.1602, 0.8398, 0.6559]], "relaxed_in": "r²SCAN", "starting_structure": "a calculated one from the Alexandria database"}, "values": {"band_gap_eV": 0.26, "gap_type": null, "least_direct_gap_eV": null, "band_gap_with_spin_orbit_eV": null, "sizes_of_the_largest_moments_within_atomic_spheres_μB": {"F": 0.34}}, "ground_state": {"method": "r²SCAN", "program": "dft", "energy_above_hull_meV_per_atom": 41, "band_gap_eV": 0.0, "magnetic_order": "ferromagnetic", "kind_of_order_is_decided_in_this_method": false}, "notes_on_the_results": {"notes": ["By itself the majority spin has a gap of 8.11 eV, and the minority spin one of 0.26.", "The band edges were sought over the whole zone, but the least direct gap wasn't.", "HSE06's state is the lowest that the DFT code found in a search among other orbitals, spin states and valences, in the ground state's cell and magnetic order.", "It lies 1.5 meV per atom below the state that HSE06 reaches without a search, which has no gap.", "So the result hangs on a very small difference in energy.", "Its orbitals appear to be complex ones, which carry currents even without spin–orbit coupling, since the DFT code gave up the symmetry between k and −k for them.", "Exact exchange can favour those in a structure that is held symmetric, whereas a distortion might favour real orbitals, with another gap.", "The search can miss a lower state, and doesn't try orders of the charges or orbitals that need a larger cell.", "The gap is from a k-mesh of 72 points, and changes by under 1% on one of 192.", "The remaining notes are on the crystal's structure and ground state.", "The magnetic order is undecided, since the lowest states are too close to rank with confidence.", "The ground state's Fermi level lies about 0.1 eV below a gap of about 6.4 eV, with 1 hole between them for every 15 atoms. The crystal's carriers and moments are those of holes in its anions' p bands. A functional without exact exchange spreads such holes too far, and so can a hybrid on the same symmetric structure. A real crystal would probably trap them, on single anions or in bonds between two, and not be a magnetic metal."]}, "run_times": {"this_property": ["HSE06 single point (15 atoms, 72 k-points, spin-polarised): 24 s on 16 vCPUs (Intel Xeon).", "HSE06 search for a lower state of the electrons (15 atoms, 72 k-points, spin-polarised): 16 min on 16 vCPUs (Intel Xeon).", "HSE06 single point with a search for the band edges (15 atoms, 72 k-points, spin-polarised): 3.5 min on 16 vCPUs (Intel Xeon).", "HSE06 single point with a search for the band edges, on a denser k-mesh (15 atoms, 192 k-points, spin-polarised): 5.6 min on 16 vCPUs (Intel Xeon).", "Together these used 6.7 vCPU-hours."]}}